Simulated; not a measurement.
{"formula": "Sr2Nb2O7", "space_group": "C2/m", "property": "lattice thermal conductivity", "of": {"temperature_K": 300}, "method": {"name": "the phonons' Boltzmann equation with three-phonon, four-phonon and isotope scattering, and wave-like tunnelling between branches, on forces from r²SCAN", "program": "The DFT code, phono3py 4.13 and FourPhonon 1.3, with our own scripts for the force constants", "known_error": "In our tests near 300 K, some in PBEsol, crystals that were too anharmonic for this method or had imaginary modes came out at 0.3 to 4 times the measured value."}, "notes": ["The crystal is taken as perfectly ordered, and any mixing of its elements on one kind of site, as in a solid solution, would usually lower the conductivity, and greatly if their masses differ widely.", "An element's sites are numbered in the order in which the structure lists them.", "Wavevectors q are in the reciprocal axes of the conventional cell.", "The remaining notes are on the crystal's structure and ground state.", "In a wide-gap oxide of Ti, V, Nb, Ta, Mo or W, the gap in r²SCAN is typically 0 to 15% below the measured edge of absorption, by our tests."], "caution": "Some of these results are doubtful; see the notes after them.", "structure": {"cell": {"a": 6.992, "b": 10.256, "c": 5.599, "beta": 102.14}, "sites": [["Sr", "4g", 0, 0.3119, 0], ["Nb", "4i", 0.2475, 0, 0.3981], ["O", "2c", 0, 0, 0.5], ["O", "4i", 0.4282, 0, 0.7006], ["O", "8j", 0.2292, 0.1498, 0.2164]], "relaxed_in": "r²SCAN", "starting_structure": "a calculated one from the Alexandria database"}, "values": {"conductivity_W_per_m_K": null}, "ground_state": {"method": "r²SCAN", "program": "dft", "energy_above_hull_meV_per_atom": 75, "magnetic_order": "none"}, "notes_on_the_results": {"notes": ["The conductivity isn't settled, since at 300 K the calculated widths of its phonons are on average 14.8% of their frequencies, and we trust this perturbation theory only up to 8%. The fitted force constants give no imaginary phonon.", "The solution itself came to 1.63 W/(m K), as a mean over directions. That and the figures below may be far off, and count as no values. In our tests, crystals that were too anharmonic mostly came out at 0.4 to 0.9 times their measured conductivities, but CuI at 4 times. The force constants were fitted to the forces in 128 randomly displaced supercells, with Born charges found by perturbation theory with r²SCAN.", "By direction, the solution came to 1.90 W/(m K) along a, 1.42 along b and 1.56 along c.", "The heat capacity is 1.82 MJ/(m³ K). In displacements as large as classical thermal motion's, the cubic forces are 15% of the harmonic ones. The strongest bonds set that figure, which says little of a loosely held atom. Over all the modes, most of which carry little heat, the phonons' widths are on average 14.8% of their frequencies. Four-phonon collisions make 27% of the scattering of those that carry the heat.", "Half of the heat is carried by phonons below 47 cm⁻¹, and nine tenths below 321, in a spectrum that reaches 900 and whose widest gap runs from 436 to 619. Half is carried by free paths of over 7.5 nm, in modes that hold 0.89% of the heat capacity. Half is carried by phonons that are faster than 2.7 km/s, and half by those that live longer than 2.5 ps. These medians follow whichever modes still carry the heat, so more scattering can raise them.", "By frequency, in steps of 50 cm⁻¹ from zero, the shares of the heat are 51, 16, 9, 6, 4, 2, 4, 2 and 1%, with 5% above 450. By branch, counted from the lowest at each wavevector, the first 6 carry 33, 20, 11, 2, 1 and 2%, and the other 27 together 30%.", "These are the 8 modes with the largest shares of the heat on this mesh of 990 wavevectors, each with its number of equivalent wavevectors, its frequency, speed and lifetime, and their joint share: branch 1 at q = (1/9, 0, 0), ×2, 14 cm⁻¹, 3.1 km/s, 76 ps, 4.5%; branch 1 at q = (0, 1/5, 1/11), ×4, 15 cm⁻¹, 2.7 km/s, 46 ps, 4.0%; branch 2 at q = (0, 1/5, 0), ×2, 21 cm⁻¹, 3.3 km/s, 44 ps, 3.9%; branch 1 at q = (0, 0, 1/11), ×2, 16 cm⁻¹, 3.1 km/s, 47 ps, 2.8%; branch 1 at q = (0, 1/5, 0), ×2, 12 cm⁻¹, 2.0 km/s, 83 ps, 2.6%; branch 3 at q = (0, 1/5, 0), ×2, 32 cm⁻¹, 4.8 km/s, 14 ps, 2.5%; branch 1 at q = (1/9, 0, −1/11), ×2, 12 cm⁻¹, 2.0 km/s, 88 ps, 2.1%; branch 2 at q = (1/9, 0, 1/11), ×2, 28 cm⁻¹, 3.1 km/s, 34 ps, 1.7%. The modes nearest Γ also stand for the longer waves that the mesh misses, so their shares, and those of the lowest frequencies, depend on the mesh. The four-phonon rates are sampled at random, so the lifetime and share of a mode that is scattered mostly that way can be far off.", "It would be 50% higher without four-phonon scattering, the same with one isotope of each element, and the same by relaxation times, which treat every collision as resisting the flow. Tunnelling between modes gives 29% of it, or 0.48 W/(m K), which is left out of the shares of the heat above. Our own correction for the longest sound waves, which phono3py's mesh samples poorly, gives 9% of the conductivity. In grains of 100 nm, whose walls scatter every phonon, it is 1.37 W/(m K), or 84% as much. That includes 0.48 W/(m K) of tunnelling, which was calculated again with the walls' scattering added to the modes' widths. Of the heat in those grains, tunnelling aside, half is carried below 73 cm⁻¹ and nine tenths below 369, and the lowest three branches carry 54%. With tunnelling, the conductivity within such a grain is 1.73 W/(m K) along a, 1.09 along b and 1.29 along c. Tunnelling isn't calculated again for the mean values without four-phonon scattering and with one isotope of each element, but is held at 0.48 W/(m K).", "By the fitted force constants, the lowest optical mode at Γ is 86 cm⁻¹, with 60% of its kinetic energy on O (60% on O3) and 34% on Nb; and the lowest mode of the waves that double the cell, at q = (1/2, 1/2, 1/2), is 19 cm⁻¹, moving the atoms mostly along a, with 70% of its kinetic energy on Nb and 21% on O. Under 40 cm⁻¹ the fit can be off by tens of cm⁻¹, and can hide a weak instability. A mode can be low because its atoms are heavy, so these shares needn't show which atom is held most loosely.", "At 300 K its phonons are strongly damped. Heat then also shifts their frequencies, which is left out, and can change the value by a third or more.", "A separate calculation of its harmonic spectrum, by frozen waves, found no imaginary mode at its own wavevectors.", "The remaining notes are on the crystal's structure and ground state.", "The crystal lies 75 meV per atom above another structure of this formula, a measured one (COD 2106522) in space group Cmc2_1."]}, "run_times": {"this_property": ["Drawing of randomly displaced supercells: 1 s on 4 vCPUs (AMD EPYC).", "r²SCAN single point, 104 runs: from 9 s (33 atoms, 4 k-points) to 24 s (55 atoms, 4 k-points) on 4 vCPUs (AMD EPYC), summing to 28 min.", "r²SCAN single point, 28 runs: from 6 s to 14 s (both of those: 55 atoms, 6 k-points) on 16 vCPUs (AMD EPYC), summing to 4.6 min.", "r²SCAN DFPT permittivity and Born charges with their ground state (11 atoms, 48 k-points, further k-points of its own for the field's response): 7 s on 16 vCPUs (AMD EPYC).", "phono3py and FourPhonon, phonon Boltzmann transport with three-phonon scattering and randomly sampled four-phonon processes, after a fit of force constants to given forces (11 atoms, 990 three-phonon q-points): 10 min on 16 vCPUs (Intel Xeon).", "Together these used 5.9 vCPU-hours."]}}